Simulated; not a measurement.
{"formula": "LaRhAsN", "space_group": "P4/nmm", "property": "band gap", "method": {"name": "HSE06, without phonons or spin–orbit coupling", "program": "dft", "known_error": "In our tests HSE06 closed several narrow gaps, of up to 0.3 eV, and an optical one of 0.75 eV. A zero can also be false where the real crystal has a lower symmetry."}, "notes": ["The calculation keeps the crystal's symmetry, so it could miss a gap that needs orbitals or charges to order, or atoms to pair."], "caution": "Some of these results are doubtful; see the notes after them.", "values": {"band_gap_eV": 0.0}, "structure": {"origin_choice": 2, "cell": {"a": 3.984, "c": 8.604}, "sites": [["La", "2c", 0.25, 0.25, 0.3441], ["Rh", "2a", 0.75, 0.25, 0], ["As", "2c", 0.25, 0.25, 0.8389], ["N", "2c", 0.25, 0.25, 0.6211]], "relaxed_in": "r²SCAN", "starting_structure": "a calculated one from the Alexandria database"}, "ground_state": {"method": "r²SCAN", "program": "dft", "energy_above_hull_meV_per_atom": 0, "band_gap_eV": 0.0, "magnetic_order": "ferromagnetic", "kind_of_order_is_decided_in_this_method": false}, "notes_on_the_results": {"notes": ["HSE06 loses the moments that r²SCAN has, so its result is for a state without any.", "The remaining notes are on the crystal's structure and ground state.", "The magnetic order is undecided, since the lowest states are too close to rank with confidence. DFT often gives a metal weak moments that the real one lacks, so this one's may not be real."]}, "run_times": {"this_property": ["HSE06 single point with band energies, 2 runs (8 atoms, 128 k-points, bands at 6 k-points, spin-polarised): 41 to 52 s each on 16 vCPUs (AMD EPYC).", "PBEsol+U single point, 2 runs (8 atoms, 16 k-points, spin-polarised): 7 s each on 4 vCPUs (AMD EPYC).", "PBEsol+U search for the lowest filling of the orbitals (8 atoms, 16 k-points, spin-polarised, light settings): 5 s on 4 vCPUs (AMD EPYC).", "Together these used 26 vCPU-minutes."]}}